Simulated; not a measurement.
{"formula": "Li3ScNp2Se6", "space_group": "C2/m", "property": "effective masses", "method": {"name": "r²SCAN without spin–orbit coupling or phonons, as the bare bands' conductivity masses, averaged over each edge's carriers at 300 K", "program": "The DFT code and BoltzTraP2 26.3.1", "known_error": "We have no test on magnets or on f bands, whose masses depend strongly on the functional."}, "notes": ["A carrier's mass is the harmonic mean over directions.", "The distance to the next band is the least at one k-point, among the states within 0.1 eV of the edge.", "A density-of-states mass is that of one band with both spins which would hold as many carriers.", "The moments are held in their order, which a real crystal may have lost at 300 K. Another order, even of nearly the same energy, can halve or double a heavy mass.", "In reality an actinide's 5f bands are much changed by spin–orbit coupling and by correlation, which are left out, so the figures for any edge that is made of them are only a rough guide.", "Coordinates of k are in the reciprocal axes of the conventional cell.", "The remaining notes are on the crystal's structure and ground state.", "A partly filled 5f shell has several states in r²SCAN, and a calculation can end in one that is up to 0.1 eV per atom above the lowest, with another gap and another ranking of the magnetic orders.", "The ground state's moments on neptunium are the spins alone, without the orbital moments that spin–orbit coupling brings. The real moments on neptunium, and their order, may be quite different, or they may vanish.", "r²SCAN puts the filled 5f levels of neptunium too high and the empty ones too low, so the real gap may be much wider than r²SCAN's.", "The ground state's two gaps alone don't show whether spin–orbit coupling has inverted the bands.", "With spin–orbit coupling a gap in r²SCAN is usually too narrow, unless the bands are inverted, so it needn't be nearer the real one than the gap without.", "r²SCAN can choose the wrong magnetic order, or give one to a crystal that really has none."], "caution": "Some of these results are doubtful; see the notes after them.", "values": {"electron_mass_mₑ": 0.42, "electron_masses_by_direction_mₑ": {"along b": 0.25, "at 17° from the normal to the bc plane": 0.52, "at 17° from c": 0.83}, "electron_density_of_states_mass_mₑ": 0.46, "effective_density_of_conduction_states_at_300_K_per_cm3": 7.9e+18, "conduction_bottom_at": "zone-boundary point k = (0, 1, 0)", "distance_to_the_next_conduction_band_of_its_spin_eV": 0.41, "distance_to_the_conduction_bottom_of_the_other_spin_eV": 0.34, "hole_mass_mₑ": 1.1, "hole_masses_by_direction_mₑ": {"at 9° from a": 0.6, "at 9° from the normal to the ab plane": 1.8, "along b": 2.1}, "hole_density_of_states_mass_mₑ": 0.74, "effective_density_of_valence_states_at_300_K_per_cm3": 1.6e+19, "valence_top_at": "Γ", "distance_to_the_next_valence_band_of_its_spin_eV": 0.11, "distance_to_the_valence_top_of_the_other_spin_eV": 1.49}, "structure": {"cell": {"a": 7.066, "b": 12.299, "c": 6.875, "beta": 109.73}, "sites": [["Li", "2a", 0, 0, 0], ["Li", "4g", 0, 0.343, 0], ["Sc", "2d", 0, 0.5, 0.5], ["Np", "4h", 0, 0.1668, 0.5], ["Se", "4i", 0.2664, 0, 0.7484], ["Se", "8j", 0.2398, 0.3431, 0.7522]], "relaxed_in": "r²SCAN", "starting_structure": "a calculated one from the Alexandria database"}, "ground_state": {"method": "r²SCAN", "program": "dft", "energy_above_hull_meV_per_atom": 20, "magnetic_order": "ferromagnetic", "kind_of_order_is_decided_in_this_method": false}, "notes_on_the_results": {"notes": ["Spin–orbit coupling, which is left out, takes much of r²SCAN's gap, so the real masses may be far from these, and even several times lighter.", "The gap of these bands, 0.49 eV, is well under HSE06's, 1.21, so a light band's mass is probably too light.", "The remaining notes are on the crystal's structure and ground state.", "The magnetic order is undecided, since the lowest states are too close to rank with confidence.", "The gap depends on the order: in r²SCAN and on the same k-points, another state, with opposed spins and no net moment, has a gap that is 0.22 eV wider."]}, "run_times": {"this_property": ["r²SCAN single point with band energies, 6 runs (12 atoms, 160 k-points, spin-polarised): from 8.2 min (bands at 320 k-points) to 11 min (bands at 133 k-points) on 16 vCPUs (Intel Xeon), summing to 56 min.", "BoltzTraP2, band interpolation and Boltzmann transport (12 atoms, 7 bands, 713 irreducible k-points): 31 s on 4 vCPUs (AMD EPYC).", "Together these used 15 vCPU-hours."]}}